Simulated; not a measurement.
{"formula": "LaIr2P", "space_group": "P6_222", "property": "relaxed structure and formation energy", "method": {"name": "r²SCAN", "program": "our DFT code", "known_error": "On compounds other than oxides and halides in our tests, it missed measured formation enthalpies by 0.06 eV per atom and volumes by 1.6% on average. Its competing phases and elements may have used any of our builds. Put on one zero, their energies agreed within 0.13 meV per atom in nine of ten, but about one magnetic run in fifty ended in another state."}, "notes": ["A learned potential took the relaxation's first steps, and DFT finished it. No distortion of lower symmetry was looked for, except any that an order of spins or orbitals brings, so the crystal may be unstable against one.", "The values with spin–orbit coupling rest on a further run, with no atom moved. All the others leave it out. In our tests on six compounds, our DFT code and VASP differed by 0.01 eV per atom on average in the coupling's effect on the formation energy.", "The hull is built from a list of measured and predicted phases of these elements, in the same method. Most of those were relaxed by a learned potential and then loosely by DFT, which in a few left the potential's cell as it was.", "In our tests the cohesive energies of 22 transition metals missed by 0.4 eV per atom on average, and a compound carries its elements' errors in proportion.", "The states at the Fermi level are averaged over about 0.1 eV.", "The formation energy is relative to double hcp La, fcc Ir and black P (measured enthalpies usually start from red P or else from white P, which lies higher)."], "structure": {"cell": {"a": 6.065, "c": 7.085}, "sites": [["La", "3c", 0.5, 0, 0], ["Ir", "6i", 0.13, 0.26, 0], ["P", "3d", 0.5, 0, 0.5]], "relaxed_in": "r²SCAN", "before_relaxation": {"source": "a calculated one, made by putting other elements into a structure from the Materials Project or the Crystallography Open Database and relaxing it with the learned potential PET-OMat", "space_group": "P6_222", "cell": {"a": 6.112, "c": 7.096}, "sites": [["La", "3c", 0.5, 0, 0], ["Ir", "6i", 0.1302, 0.2604, 0], ["P", "3d", 0.5, 0, 0.5]]}}, "values": {"formation_energy_eV_per_atom": -1.095, "energy_above_hull_meV_per_atom": 0, "cohesive_energy_eV_per_atom": 6.49, "band_gap_eV": 0.0, "states_at_fermi_level_per_eV_per_atom": 0.25, "unenhanced_sommerfeld_coefficient_mJ_per_K2_per_mol_of_atoms": 0.59, "density_g_per_cm3": 12.23, "volume_Å3_per_atom": 18.81, "magnetic_order": "none", "formation_energy_with_spin_orbit_eV_per_atom": -1.079, "band_gap_with_spin_orbit_eV": 0.0, "states_at_fermi_level_with_spin_orbit_per_eV_per_atom": 0.29, "dimensions_of_bonding": 3, "is_polar": false, "nearest_neighbours_Å": {"Ir–P": 2.3, "La–Ir": 3.08}, "neighbours": {"La": "8 Ir (4 at 3.08 and 4 at 3.33 Å), 6 P (4 at 3.25 and 2 at 3.54 Å) and 4 La at 3.84 Å", "Ir": "2 P at 2.30 Å (113° apart), 3 Ir at 2.73 Å and 4 La (2 at 3.08 and 2 at 3.33 Å)", "P": "4 Ir at 2.30 Å and 4 La at 3.25 Å"}, "lowest_mixture_of_other_formulas": [{"formula": "LaIr3P", "space_group": "I4mm", "share_of_atoms": 0.625, "formation_energy_eV_per_atom": -0.843, "structure_is_by_analogy": true}, {"formula": "LaIrP", "space_group": "P2_13", "share_of_atoms": 0.375, "formation_energy_eV_per_atom": -1.361, "structure_is_from": "Alexandria"}], "energy_above_that_mixture_meV_per_atom": -58}, "notes_on_the_results": {"notes": ["Through its 6 P, La shares faces with 4 La, edges with 4 La, and corners with 10 La (La–P–La 124 to 180°). That count leaves out Ir.", "Another structure of this formula, one built by analogy with a form of LaRh₂P, in space group Cmcm, lies 28 meV per atom above the crystal.", "The relaxed crystal is itself among the listed phases, one from our own calculations.", "No lower state came from starting with parallel spins.", "It has no gap, as the valence and conduction bands overlap, by at least 0.53 eV.", "With spin–orbit coupling it has no gap, as the valence and conduction bands overlap by at least 0.40 eV. Without it there is none, as they overlap by at least 0.53 eV. The two overlaps come from different k-points, so a change in them needn't all be the coupling's."]}, "run_times": {"relaxation_and_ground_state": ["Our DFT code, r²SCAN single point, 5 runs (12 atoms): from 13 s (180 k-points, light settings) to 27 s (448 k-points) on 4 vCPUs (AMD EPYC), summing to 1.7 min.", "Our DFT code, r²SCAN relaxation (12 atoms, 6×6×6 k-mesh, 4 steps): 9 s on 16 vCPUs (AMD EPYC).", "Our DFT code, r²SCAN single point with band energies, 2 runs (12 atoms, 294 k-points): 18 s (bands at 116 k-points) and 41 s (bands at 291 k-points) on 16 vCPUs (AMD EPYC).", "Our DFT code, r²SCAN single point with band energies, 2 runs (12 atoms, 294 k-points): 32 s (bands at 35 k-points) and 35 s (bands at 45 k-points) on 4 vCPUs (AMD EPYC).", "Our DFT code, r²SCAN single point with density of states (12 atoms, 100 k-points, 800-point k-mesh for the density of states): 23 s on 4 vCPUs (AMD EPYC).", "Our DFT code, r²SCAN+SOC single point with density of states (12 atoms, 100 k-points, 800-point k-mesh for the density of states): 37 s on 16 vCPUs (AMD EPYC).", "Our DFT code, r²SCAN+SOC single point with band energies (12 atoms, 100 k-points, bands at 12 k-points): 19 s on 16 vCPUs (AMD EPYC).", "Together these used 46 vCPU-minutes."]}}